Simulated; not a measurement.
{"formula": "Sc12Cu5Bi", "space_group": "Immm", "property": "relaxed structure and formation energy", "method": {"name": "r²SCAN", "program": "dft", "known_error": "On alloys and other crystals with few anions or none in our tests, it missed measured formation enthalpies by 0.05 eV per atom and volumes by 1.5% on average. Its competing phases and elements may have used any of our builds. Put on one zero, their energies agreed within 0.13 meV per atom in nine of ten, but about one magnetic run in fifty ended in another state."}, "notes": ["A learned potential took the relaxation's first steps, and DFT finished it. No distortion of lower symmetry was looked for, except any that an order of spins or orbitals brings, so the crystal may be unstable against one.", "The values with spin–orbit coupling rest on a further run, with no atom moved and the spins started along c. All the others leave it out.", "The hull is built from a list of measured and predicted phases of these elements, in the same method. Most of those were relaxed by a learned potential and then loosely by DFT, which in a few left the potential's cell as it was.", "In our tests the cohesive energies of 22 transition metals missed by 0.4 eV per atom on average, and a compound carries its elements' errors in proportion.", "Without spin–orbit coupling, which lowers free atoms of Tl, Pb, Bi and Po, the cohesive energy is too high.", "The states at the Fermi level are averaged over about 0.1 eV.", "A label such as Sc1 counts that element's sites, in the structure's order.", "The formation energy is relative to hcp Sc (ferromagnetic in r²SCAN, unlike the real metal; the moments lower that metal by about 40 meV per Sc atom), fcc Cu and rhombohedral Bi.", "Our list of phases has no other structure of this formula, so none was compared."], "caution": "Some of these results are doubtful; see the notes after them.", "values": {"formation_energy_eV_per_atom": -0.242, "energy_above_hull_meV_per_atom": 39, "cohesive_energy_eV_per_atom": 4.14, "band_gap_eV": 0.0, "states_at_fermi_level_per_eV_per_atom": 0.7, "unenhanced_sommerfeld_coefficient_mJ_per_K2_per_mol_of_atoms": 1.64, "density_g_per_cm3": 4.72, "volume_Å3_per_atom": 20.82, "magnetic_order": "ferromagnetic", "kind_of_order_is_decided_in_this_method": false, "net_moment_μB_per_formula_unit": 1.22, "formation_energy_with_spin_orbit_eV_per_atom": -0.236, "band_gap_with_spin_orbit_eV": 0.0, "states_at_fermi_level_with_spin_orbit_per_eV_per_atom": 0.7, "dimensions_of_bonding": 3, "is_polar": false, "nearest_neighbours_Å": {"Cu–Cu": 2.37, "Sc–Cu": 2.54, "Sc–Bi": 3.18}, "neighbours": {"Sc1": "3 Cu (1 at 2.54 and 2 at 2.79 Å), 1 Bi at 3.19 Å and 10 Sc at 3.22 to 3.57 Å", "Sc2": "3 Cu (1 at 2.54, 1 at 2.75 and 1 at 3.03 Å), 1 Bi at 3.18 Å and 9 Sc at 3.22 to 3.56 Å", "Sc3": "4 Cu (2 at 2.79, 1 at 2.95 and 1 at 2.97 Å), 9 Sc at 3.18 to 3.46 Å and 1 Bi at 3.47 Å", "Cu1": "8 Sc (4 at 2.75 and 4 at 2.95 Å)", "Cu2 and Cu3": "1 Cu at 2.37 to 2.47 Å and 8 Sc at 2.54 to 3.03 Å", "Bi": "12 Sc (4 at 3.18, 4 at 3.19 and 4 at 3.47 Å) [icosahedron]"}, "lowest_mixture_of_other_formulas": [{"formula": "Sc2Cu", "space_group": "Pnma", "share_of_atoms": 0.833, "formation_energy_eV_per_atom": -0.205, "structure_is_by_analogy": true}, {"formula": "Sc2Bi", "space_group": "P4/nmm", "share_of_atoms": 0.167, "formation_energy_eV_per_atom": -0.66, "structure_is_by_analogy": true}], "energy_above_that_mixture_meV_per_atom": 39}, "structure": {"cell": {"a": 8.89, "b": 8.902, "c": 9.472}, "sites": [["Sc", "8l", 0, 0.2996, 0.3152], ["Sc", "8m", 0.2005, 0, 0.2214], ["Sc", "8n", 0.1787, 0.2792, 0], ["Cu", "2a", 0, 0, 0], ["Cu", "4e", 0.3611, 0, 0], ["Cu", "4j", 0.5, 0, 0.3751], ["Bi", "2c", 0.5, 0.5, 0]], "relaxed_in": "r²SCAN", "before_relaxation": {"source": "a calculated one from the Alexandria database", "space_group": "Immm", "cell": {"a": 8.877, "b": 8.942, "c": 9.534}, "sites": [["Sc", "8l", 0, 0.2974, 0.3147], ["Sc", "8m", 0.2003, 0, 0.2246], ["Sc", "8n", 0.1796, 0.2764, 0], ["Cu", "2a", 0, 0, 0], ["Cu", "4e", 0.3596, 0, 0], ["Cu", "4j", 0.5, 0, 0.3749], ["Bi", "2c", 0.5, 0.5, 0]]}}, "notes_on_the_results": {"notes": ["The magnetic order is undecided, since the lowest states are too close to rank with confidence. DFT often gives a metal weak moments that the real one lacks, so this one's may not be real."]}, "run_times": {"relaxation_and_ground_state": ["The learned potential PET-MAD, first guess at the structure, which DFT may not use (18 atoms): 10 s on 4 vCPUs (Intel Xeon).", "r²SCAN single point, 2 runs (18 atoms): 27 s (96 k-points, light settings) and 51 s (3×3×3 k-mesh, spin-polarised) on 4 vCPUs (Intel Xeon).", "r²SCAN single point, 9 runs (18 atoms): from 12 s to 73 s (both of those: 96 k-points, spin-polarised, light settings) on 16 vCPUs, summing to 6.0 min.", "r²SCAN relaxation (18 atoms, 108 k-points, spin-polarised, 5 steps): 2.1 min on 16 vCPUs (Intel Xeon).", "r²SCAN single point with band energies (18 atoms, 256 k-points, bands at 102 k-points, spin-polarised): 56 s on 16 vCPUs (AMD EPYC).", "r²SCAN single point with density of states (18 atoms, 4×4×4 k-mesh, 8×8×8 k-mesh for the density of states, spin-polarised): 27 s on 16 vCPUs (AMD EPYC).", "r²SCAN+SOC single point with density of states (18 atoms, 4×4×4 k-mesh, 8×8×8 k-mesh for the density of states): 4.6 min on 16 vCPUs (Intel Xeon).", "Together these used 3.8 vCPU-hours."]}}